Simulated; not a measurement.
{"fragment": "AlCl2F", "formula": "AlCl2F", "face": "CoAl(110)", "about": "Part of a network of reactions for the thermal atomic layer deposition of CoAl on itself. The slab was cut from the crystal at rev-vdW-DF2's lattice (a = 2.839 Å), and is 6.2 Å thick, with its lowest 50% of atoms held and Al and Co outermost. It's the face that NiAl and RhAl have lowest in rev-vdW-DF2, and its surface energy is 5% above that of CoAl's own lowest, (210), at the middle of the film's range of chemical potentials. In rev-vdW-DF2's tests of this slab with Cl, CO and an adatom, a finer k-mesh than the energies' moved an energy of adsorption by up to 0.02 eV (0.8%), a wider cell (where the site was the same) by 0.006 eV (0.3%), and more held layers by 0.04 eV (1.9%), where the percentages are of those energies' mean size. The clean slab has no moment in rev-vdW-DF2, but r²SCAN+rVV10 has a magnetic state that is 41 meV an atom lower, which isn't used.", "method": "Plane-wave PAW DFT. rev-vdW-DF2 made the structures and vibrations, from starts that learned potentials proposed, and r²SCAN+rVV10, optB88-vdW and RPBE are single points on those structures. optB88-vdW is close kin to rev-vdW-DF2, so their agreement shows little, and RPBE has no dispersion, so it binds large fragments too weakly. A star marks what is adsorbed. Each fragment is alone in its cell on a clean face, where a film that grows is crowded and rough. Energies are electronic, with no zero-point energy unless they say so. The slab is Al32Co32, with its lowest 32 atoms held, in a cell of 0.91 nm² by 22.5 Å, with a dipole correction. Its k-mesh is 2×2 shifted for structures and 3×3 shifted for energies, which are extrapolated from a Gaussian smearing of 0.2 eV. Each energy had a search for lower electronic states. rev-vdW-DF2's also tested for a magnet, and the other methods have spin only where it found one. Free molecules and solids were relaxed in rev-vdW-DF2 too, in cells and meshes of their own, and each method has one cutoff for them and the slab. Atoms count as bonded within 1.22 times the sum of their covalent radii plus 0.1 Å, and hollows of different stacking aren't told apart. Wavenumbers are with the slab held still, so by the reduced mass the stretch of a bond to one of its atoms is too low, by up to about half where that atom is much the lighter.", "search": "The learned potential PET-MAD relaxed 112 starts, which were made by docking it at random sites. It then tried 64 changes to the lowest. Another learned potential relaxed 144 more starts. DFT relaxed 5 of the proposed structures.", "known_errors": ["Against 9 binding energies of H, O and small molecules on Ru, Rh and Ir, derived from measurements, the mean absolute error was 0.33 eV (29% of the mean size) in rev-vdW-DF2, 0.49 (43%) in r²SCAN+rVV10, 0.33 (29%) in optB88-vdW and 0.29 (25%) in RPBE. In rev-vdW-DF2, all of them were too strong. RPBE's error is mostly that of NH₃ and two alkanes, which it binds too weakly or not at all. In rev-vdW-DF2, 7 differences between them of over 0.2 eV (0.61 on average) were 25% off, and 100% had the right sign. So rev-vdW-DF2 missed our pass mark (0.2 eV and 25%, with differences under 50% off and 85% right in sign). Trends between faces are barely tested. No measured case had a halogen, a precursor or a large ligand, or was on Mo or a compound.", "In all 26 whole reactions that were checked against tabulated enthalpies (of metal halides, carbonyls and RuO₄), all four methods put the way from the gaseous precursor to the film too far uphill, by a mean 1.6 to 1.9 eV a molecule (47% to 57% of the mean size). Their spread doesn't show this error, and how it's shared among the steps is unknown.", "A random 75 early fragments were searched again, about three times as hard and from another seed. In rev-vdW-DF2 that found a state over 0.1 eV lower (3% of a mean formation energy) in 6 of them, by at most 0.8 eV. The larger ones among them had had about 50 to 65 starts on PET-MAD, where later ones have 112."], "first_starts_that_became_something_else_on_PET-MAD": {"AlClF* + Cl*": 56, "AlF* + 2 Cl*": 1}, "adsorption_energy_eV": {"reaction": "AlCl2F(g) → AlCl2F*", "rev-vdW-DF2": -2.04, "r²SCAN+rVV10": -2.28, "optB88-vdW": -2.05, "RPBE": -1.12, "range": "1.16 eV, 62% of their mean size (0.24 eV without RPBE)", "signs": "agree"}, "formation_energy_eV": {"reaction": "Al(solid) + 2 HCl(g) + HF(g) → AlCl2F* + 1.5 H2(g)", "rev-vdW-DF2": -5.28, "r²SCAN+rVV10": -5.64, "optB88-vdW": -5.6, "RPBE": -4.23, "range": "1.41 eV, 27% of their mean size (0.36 eV without RPBE)", "signs": "agree"}, "desorption": {"about": "Whole, by detailed balance with an ideal gas, assuming that every collision sticks with no barrier, on 15 sites a nm². It may react sooner. The adsorbate's atoms vibrate harmonically on a rigid slab, with imaginary modes and those under 50 cm⁻¹ raised to that, which understates the entropy of what is loosely bound.", "°C": [200, 300, 400], "rev-vdW-DF2_zero_point_change_on_adsorbing_eV": 0.01, "free_energy_of_adsorption_at_10_Pa_eV": {"rev-vdW-DF2": [-0.72, -0.46, -0.2], "r²SCAN+rVV10": [-0.97, -0.7, -0.45], "optB88-vdW": [-0.73, -0.47, -0.21], "RPBE": [0.19, 0.45, 0.71]}, "log10_rate_constant_per_s": {"rev-vdW-DF2": [-3.8, -0.2, 2.3], "r²SCAN+rVV10": [-6.4, -2.4, 0.5], "optB88-vdW": [-3.9, -0.3, 2.2], "RPBE": [5.9, 7.8, 9.1], "range": [12.3, 10.2, 8.6], "range_without_RPBE": [2.6, 2.2, 1.8]}}, "in_rev-vdW-DF2": {"bonded": "Al to 2 Al and 1 Co; Cl to 1 Co; F to 1 Al", "bonds_to_the_slab_Å": {"Al1–Co(s)": [2.35], "Al1–Al(s)": [2.76, 3.11], "Cl2–Co(s)": [2.37], "F4–Al(s)": [1.93]}, "own_bonds_Å": {"Al1–Cl2": 2.31, "Al1–Cl3": 2.11, "Al1–F4": 1.81}, "bader_charge_e": -0.26, "bader_charges_e": {"Al1": 2.2, "Cl2": -0.71, "Cl3": -0.8, "F4": -0.95}, "work_function_eV": {"clean": 5.0, "with_it": 5.74}, "d_band_centre_of_the_bonded_atoms_when_clean_eV": -0.72, "largest_move_of_a_slab_atom_Å": 0.18, "wavenumbers_cm-1": "37 57 74 92 161 177 193 216 303 310 483 553", "poses_and_their_eV_above_it_on_the_structures_mesh": [["Al to 2 Al and 1 Co; Cl to 1 Co; F to 1 Al", 0.0], ["Al to 2 Al and 1 Co; Cl to 1 Co; F to 1 Al", 0.15], ["Al to 2 Al and 1 Co; Cl to 1 Co; Cl to 1 Al", 0.15], ["Al to 2 Al and 1 Co; Cl to 1 Al; F to 1 Al", 0.21]], "structure_Å": "Al1 0.00 0.00 2.03; Cl2 -1.78 -1.46 2.23; Cl3 0.09 1.15 3.79; F4 1.17 -1.38 2.07; Al(s) -2.17 0.75 -0.06; Al(s) 1.20 -1.65 0.16; Co(s) 0.28 0.71 -0.19; Co(s) -1.34 -1.63 -0.09"}, "doubts": ["Some of these results are doubtful; see the notes after them."], "notes_on_the_results": {"doubts": ["In DFT 1 of its 5 starts didn't stay whole, and the lowest of those became AlClF* + Cl*, so this minimum may be a high and short-lived one, whose energy is no guide to how strongly the face binds it."]}, "run_times": ["a search for a fragment's poses with the learned potential PET-MAD (68 atoms): 299 s on 16 vCPUs (AMD EPYC).", "relaxations with a learned potential, and not DFT (68 atoms): 16 s on one shared H100.", "rev-vdW-DF2 relaxation of a slab, 6 runs (64 to 68 atoms): 17 to 205 s each on 16 vCPUs (AMD EPYC, Intel Xeon).", "rev-vdW-DF2 single point on a slab, with a search for lower electronic states, 3 runs (64 to 68 atoms): 11 to 825 s each on 16 vCPUs (AMD EPYC, Intel Xeon).", "r²SCAN+rVV10 single point on a slab, with a search for lower electronic states, 2 runs (64 to 68 atoms): 62 to 108 s each on 16 vCPUs (AMD EPYC, Intel Xeon).", "optB88-vdW single point on a slab, with a search for lower electronic states, 2 runs (64 to 68 atoms): 23 to 37 s each on 16 vCPUs (AMD EPYC, Intel Xeon).", "RPBE single point on a slab, with a search for lower electronic states, 2 runs (64 to 68 atoms): 15 to 67 s each on 16 vCPUs (AMD EPYC).", "rev-vdW-DF2 force constants of an adsorbate by finite differences in the DFT code (68 atoms): 652 s on 16 vCPUs (Intel Xeon)."]}